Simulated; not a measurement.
{"formula": "OsTe2", "space_group": "Pa-3", "property": "an insulator's quasiparticle gap, as photoemission measures it", "method": {"name": "G₀W₀, starting from the crystal as relaxed in HSE06", "program": "dft", "settings": {"start": "PBE"}, "in_general": "One step of many-body perturbation theory corrects a starting functional's band edges for screened exchange and correlation. Excitons, phonons and spin–orbit coupling, which usually lower absorption edges, are left out. Started from r²SCAN it averaged 0.1 eV above 24 simple solids' measured gaps, and started from HSE06 0.3, scattering by 0.2. From r²SCAN, shallow filled d levels left gaps too narrow, by 1.4 eV in CuCl and 0.5 in ZnO, probably partly because our basis is incomplete. The DFT code calculates the quasiparticle levels. Our own scripts extrapolate them in plane waves and k-points, interpolate the corrections onto the crystal's denser bands, and for heavy atoms may estimate spin–orbit coupling from its effect in r²SCAN."}, "values": {"band_gap_by_G₀W₀_from_PBE_in_eV": null, "least_direct_gap_by_G₀W₀_from_PBE_in_eV": null, "excess_of_the_least_direct_gap_over_the_band_gap_by_G₀W₀_from_PBE_in_eV": null}, "structure": {"cell": {"a": 6.398}, "sites": [["Os", "4a", 0, 0, 0], ["Te", "8c", 0.374, 0.374, 0.374]], "relaxed_in": "HSE06", "starting_structure": "a measured one from the Crystallography Open Database"}, "notes_on_the_results": {"notes": ["G₀W₀ from PBE: no result, since PBE leaves this crystal with no gap, or one under 0.1 eV, and so would screen it as a metal. It counts as no value, but on 32 k-points and with nothing extrapolated, the start's gap was 0.01 eV, and G₀W₀'s was −0.07."]}, "run_times": {"this_calculation": ["G₀W₀@PBE quasiparticle energies with their ground state (12 atoms, 32 k-points, 691 bands, 100 eV screening cutoff): 4.2 min on 16 vCPUs (AMD EPYC)."]}}